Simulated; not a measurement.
{"formula": "C14H14N2NiO5S2", "space_group": "P-1", "property": "relaxed structure and formation energy", "method": {"name": "r²SCAN+rVV10", "program": "dft", "known_error": "On molecular and organic crystals with hydrogen in our tests, none with a Hubbard U, it put 14 formation energies 0.1 eV per atom below their measured enthalpies, and made volumes 5% too small, on average. Its competing phases and elements may have used any of our builds. Put on one zero, their energies agreed within 0.13 meV per atom in nine of ten, but about one magnetic run in fifty ended in another state."}, "notes": ["The hull is built from a list of measured and predicted phases of these elements, in the same method. Most of those were relaxed by a learned potential and then loosely by DFT, which in a few left the potential's cell as it was.", "In our tests the cohesive energies of 22 transition metals missed by 0.4 eV per atom on average, and a compound carries its elements' errors in proportion.", "The formation energy leaves out zero-point energy, which matters with so much hydrogen.", "An organic compound can lie far above the hull and still keep, since its bonds change only over high barriers.", "The groups are judged by their atoms' distances, and leave out bonds to metals.", "A label such as N1 counts that element's sites, in the structure's order.", "The formation energy is relative to N₂ molecules, H₂ molecules, ferromagnetic fcc Ni, graphite, O₂ molecules and orthorhombic S₈.", "Our list of phases has no other structure of this formula, so none was compared.", "Without a U, the gap in r²SCAN+rVV10 of a compound with moments on an open d shell can be several times too narrow.", "r²SCAN+rVV10 can choose the wrong magnetic order, or give one to a crystal that really has none."], "caution": "Some of these results are doubtful; see the notes after them.", "values": {"formation_energy_eV_per_atom": -0.316, "energy_above_hull_meV_per_atom": 205, "cohesive_energy_eV_per_atom": 4.94, "band_gap_eV": 2.92, "gap_is_direct": false, "least_direct_gap_eV": 2.94, "density_g_per_cm3": 1.81, "volume_Å3_per_atom": 10.0, "magnetic_order": "antiferromagnetic", "kind_of_order_is_decided_in_this_method": false, "net_moment_μB_per_formula_unit": 0.0, "covalent_groups_of_non_metals_per_formula_unit": {"C7H6NO2S": 2, "H2O": 1}, "dimensions_of_bonding": 1, "is_polar": false, "nearest_neighbours_Å": {"H–O": 0.98, "H–C": 1.08, "C–O": 1.25, "N–C": 1.34, "C–C": 1.38, "C–S": 1.74, "Ni–O": 2.03}, "neighbours": {"N1 and N2": "2 C at 1.34 to 1.35 Å (117° apart) and 1 Ni at 2.07 Å", "H1, H2, H3, H4, H5, H7, H8, H10, H11, H12, H13 and H14": "1 C at 1.08 to 1.09 Å", "H6 and H9": "1 O at 0.98 to 0.99 Å, facing 1 O at 1.67 to 1.70 Å (O–H···O 158 to 171°)", "Ni": "4 O at 2.03 to 2.20 Å and 2 N at 2.07 Å [NiO₄N₂ octahedron, angles 61 to 105°]", "C1, C3, C4 and C11": "1 H at 1.08 Å, 1 N at 1.34 to 1.35 Å and 1 C at 1.38 Å (N–C–C 123 to 124°)", "C2, C6, C7 and C13": "1 H at 1.08 Å and 2 C at 1.38 to 1.40 Å (C–C–C 119 to 120°)", "C5 and C8": "2 O at 1.25 to 1.27 Å (121 to 126° apart) and 1 C at 1.51 to 1.53 Å", "C9 and C12": "2 C at 1.40 Å (117° apart) and 1 S at 1.74 Å", "C10 and C14": "2 H at 1.09 Å (106 to 107° apart), 1 C at 1.51 to 1.53 Å and 1 S at 1.79 Å (C–C–S 116°)", "O1, O2 and O4": "1 C at 1.25 to 1.27 Å and 1 Ni at 2.03 to 2.20 Å (C–O–Ni 87 to 125°)", "O3": "2 H at 0.98 and 0.99 Å (107° apart) and 1 Ni at 2.05 Å", "O5": "1 C at 1.25 Å", "S1 and S2": "2 C at 1.74 to 1.79 Å (103° apart)"}, "lowest_mixture_of_other_formulas": [{"formula": "C", "share_of_atoms": 0.351}, {"formula": "(NH4)2CO3·H2O", "space_group": "Pnma", "share_of_atoms": 0.298, "formation_energy_eV_per_atom": -0.855, "structure_is_from": "OQMD"}, {"formula": "H2O", "space_group": "R-3", "share_of_atoms": 0.184, "formation_energy_eV_per_atom": -1.067, "structure_is_from": "the Materials Project"}, {"formula": "(NH4)2S", "space_group": "Fm-3m", "share_of_atoms": 0.097, "formation_energy_eV_per_atom": -0.377, "structure_is_from": "OQMD"}, {"formula": "NiS2", "space_group": "Pa-3", "share_of_atoms": 0.04, "formation_energy_eV_per_atom": -0.46, "structure_is_from": "the Materials Project"}, {"formula": "Ni3S4", "space_group": "Fd-3m", "share_of_atoms": 0.031, "formation_energy_eV_per_atom": -0.506, "structure_is_from": "the Materials Project"}], "energy_above_that_mixture_meV_per_atom": 205}, "structure": {"cell": {"a": 8.06, "b": 10.137, "c": 10.72, "alpha": 67.05, "beta": 70.96, "gamma": 86.67}, "sites": [["N", "2i", 0.1166, 0.1223, 0.1663], ["N", "2i", 0.1347, 0.5484, 0.7286], ["H", "2i", 0.0817, 0.5086, 0.308], ["H", "2i", 0.0548, 0.3048, 0.6106], ["H", "2i", 0.12, 1.0008, 0.3714], ["H", "2i", 0.123, 0.2234, 0.9566], ["H", "2i", 0.1613, 0.0873, 0.6064], ["H", "2i", 0.1864, 0.521, 0.0343], ["H", "2i", 0.2649, 0.8018, 0.3146], ["H", "2i", 0.2615, 0.0331, 0.8806], ["H", "2i", 0.2687, 0.4241, 0.1533], ["H", "2i", 0.3478, 0.0677, 0.4773], ["H", "2i", 0.3697, 0.5856, 0.7548], ["H", "2i", 0.474, 0.9154, 0.8048], ["H", "2i", 0.4821, 0.2649, 0.1615], ["H", "2i", 0.5266, 0.409, 0.6728], ["Ni", "2i", 0.0068, 0.7111, 0.7828], ["C", "2i", 0.0528, 0.4691, 0.6876], ["C", "2i", 0.1309, 0.364, 0.641], ["C", "2i", 0.1558, 0.0047, 0.2634], ["C", "2i", 0.156, 0.1276, 0.0328], ["C", "2i", 0.2198, 0.256, 0.3936], ["C", "2i", 0.2359, 0.8928, 0.231], ["C", "2i", 0.2338, 0.0195, 0.991], ["C", "2i", 0.2597, 0.7758, 0.8356], ["C", "2i", 0.2784, 0.8989, 0.091], ["C", "2i", 0.2755, 0.1469, 0.5154], ["C", "2i", 0.3013, 0.5217, 0.7238], ["C", "2i", 0.3056, 0.3381, 0.6341], ["C", "2i", 0.3906, 0.4202, 0.6774], ["C", "2i", 0.4184, 0.8047, 0.87], ["O", "2i", 0.072, 0.221, 0.3923], ["O", "2i", 0.1357, 0.6835, 0.9314], ["O", "2i", 0.2161, 0.4226, 0.0822], ["O", "2i", 0.2577, 0.8384, 0.7098], ["O", "2i", 0.3206, 0.3645, 0.3041], ["S", "2i", 0.3878, 0.7578, 0.0561], ["S", "2i", 0.4257, 0.2145, 0.5727]], "relaxed_in": "r²SCAN+rVV10", "before_relaxation": {"source": "a measured one from the Crystallography Open Database", "space_group": "P-1", "cell": {"a": 8.169, "b": 10.343, "c": 10.688, "alpha": 67.37, "beta": 73.18, "gamma": 86.83}, "sites": [["N", "2i", 0.1162, 0.1238, 0.1669], ["N", "2i", 0.1358, 0.5537, 0.7238], ["H", "2i", 0.0584, 0.5127, 0.3123], ["H", "2i", 0.0703, 0.3156, 0.616], ["H", "2i", 0.1239, 0.9996, 0.3572], ["H", "2i", 0.1326, 0.2094, 0.9658], ["H", "2i", 0.1721, 0.1132, 0.6008], ["H", "2i", 0.18, 0.502, 0.041], ["H", "2i", 0.253, 0.8187, 0.3039], ["H", "2i", 0.2568, 0.0328, 0.9005], ["H", "2i", 0.26, 0.417, 0.143], ["H", "2i", 0.3272, 0.074, 0.4987], ["H", "2i", 0.3586, 0.5836, 0.7461], ["H", "2i", 0.4418, 0.9074, 0.8268], ["H", "2i", 0.4974, 0.2428, 0.1564], ["H", "2i", 0.5, 0.4168, 0.675], ["Ni", "2i", 0.0072, 0.7125, 0.7811], ["C", "2i", 0.0558, 0.4728, 0.6851], ["C", "2i", 0.1322, 0.3693, 0.6415], ["C", "2i", 0.1526, 0.0068, 0.2639], ["C", "2i", 0.1569, 0.1294, 0.0348], ["C", "2i", 0.2231, 0.2532, 0.3958], ["C", "2i", 0.2296, 0.8973, 0.2329], ["C", "2i", 0.2327, 0.024, 0.9941], ["C", "2i", 0.2555, 0.7773, 0.8382], ["C", "2i", 0.2725, 0.9048, 0.0942], ["C", "2i", 0.2751, 0.1514, 0.5223], ["C", "2i", 0.2998, 0.5293, 0.719], ["C", "2i", 0.3025, 0.3459, 0.6358], ["C", "2i", 0.3859, 0.429, 0.6765], ["C", "2i", 0.4081, 0.8081, 0.8771], ["O", "2i", 0.0782, 0.2221, 0.3918], ["O", "2i", 0.14, 0.6852, 0.9294], ["O", "2i", 0.2033, 0.4201, 0.0866], ["O", "2i", 0.2493, 0.839, 0.7145], ["O", "2i", 0.323, 0.3531, 0.3059], ["S", "2i", 0.378, 0.7646, 0.0617], ["S", "2i", 0.4201, 0.2213, 0.5811]]}}, "measured": ["Measured at an unlisted temperature: a = 8.169 Å, b = 10.343 Å, c = 10.688 Å, α = 67.37°, β = 73.18° and γ = 86.83° (Huang et al., Acta Crystallographica E, 2004; COD 2203850). The relaxed volume is 4.5% smaller. In the measured cell, the relaxed fractional coordinates put every atom but H within 0.14 Å of its measured place, and every H within 0.29 Å. A measured place of H is often rough, above all where it was found with X-rays, which hardly see H and put it too near the atom that it is bonded to."], "notes_on_the_results": {"notes": ["DFT reaches this structure both by itself and after a learned potential has taken the relaxation's first steps. No distortion of lower symmetry was looked for, except any that an order of spins or orbitals brings, so the crystal may be unstable against one.", "The lowest orders that were compared lie within 1 meV per magnetic atom of each other, so in this method the crystal would order only below about 10 K, if at all, unless other pairs of spins couple more strongly.", "The strongest bonds, judged by their lengths, form chains, and the shortest contact between those is H–O at 1.70 Å. Between atoms other than H it is O–O at 2.68 Å.", "The magnetic order is undecided, since the lowest states are too close to rank with confidence.", "The band gap is indirect, from the zone-boundary point k = (0.5, 0, 0.5) to a point near k = (0.25, 0.32, 0.15). The least direct gap lies at a point near k = (0.27, 0.25, 0.08). Here k is in the reciprocal axes of the conventional cell."]}, "run_times": {"relaxation_and_ground_state": ["The learned potential PET-OMat, first guess at the structure, which DFT may not use (76 atoms): 51 s on 4 vCPUs (AMD EPYC).", "r²SCAN+rVV10 single point, 22 runs: from 11 s (76 atoms, 12 k-points, light settings) to 28 s (152 atoms, 6 k-points, spin-polarised, light settings) on 16 vCPUs (AMD EPYC), summing to 7.6 min.", "r²SCAN+rVV10 relaxation, 5 runs (76 atoms, spin-polarised): from 17 s (12 k-points, 2 steps) to 67 s (60 k-points, 2 steps) on 16 vCPUs (AMD EPYC), summing to 4.2 min.", "r²SCAN+rVV10 single point with band energies, 2 runs (76 atoms, 60 k-points, spin-polarised): 1.9 min (bands at 38 k-points) and 2.7 min (bands at 70 k-points) on 16 vCPUs (AMD EPYC).", "Together these used 4.4 vCPU-hours."]}}